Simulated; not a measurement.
{"formula": "BaSrMgSi2O7", "space_group": "P2_1", "property": "Seebeck coefficient against doping and temperature", "of": {"carriers": "electrons"}, "method": {"name": "Boltzmann equation at a constant relaxation time, on HSE06's bands with spin–orbit coupling, as our own script fitted them to its levels and r²SCAN's", "program": "The DFT code and BoltzTraP2 26.3.1", "known_error": "In our only tests with gaps over 1 eV in r²SCAN, on three oxides and TiCoSb, whose gaps reach 2.2 eV, it fell short of all 14 measured coefficients, typically by a third. Our checks add no k-points between the lines that a note describes, so a value can occasionally be off by several times what they show, above all where many bands cross near an edge, as in a supercell."}, "notes": ["Each mass is that of one parabolic band with as many electrons and the same conductivity or Seebeck coefficient.", "The values without an axis are for grains of all orientations side by side. In so low a symmetry the axes are the conductivity's principal ones, which are found anew at each doping and temperature.", "While one sign of carrier conducts, the coefficient depends on how the relaxation time changes with energy, and not on its length. The second set of values has scattering in proportion to the density of states, which in doped crystals missed measurements by more, nearly always falling short, and sometimes had the wrong sign.", "The highest power factor is sought among the dopings of 10¹⁷ to 10²¹ per cm³ that give the coefficient the carriers' own sign, and leave the Fermi level within 0.5 eV of the gap.", "Doping only moves the Fermi level in the static crystal's bands, which is crude at 10²¹ per cm³. Phonon drag and polarons are left out, and whether the crystal can be so doped or so heated isn't calculated.", "The remaining notes are on the crystal's structure and ground state.", "The gap in r²SCAN is typically 20 to 30% too narrow, by our tests."], "caution": "Some of these results are doubtful; see the notes after them.", "values": {"net_doping_per_cm3": [1e+18, 1e+19, 1e+20, 1e+21], "seebeck_coefficient_microvolt_per_K": {"300 K": [-392, -203, -63, null], "600 K": [-483, -288, -116, null], "900 K": [-536, -340, -157, null]}, "seebeck_coefficient_with_scattering_by_density_of_states_microvolt_per_K": {"300 K": [-348, -162, -40, null], "600 K": [-435, -242, -80, null], "900 K": [-486, -290, -114, null]}, "seebeck_coefficient_by_axis_microvolt_per_K": {"best conducting": {"300 K": [-393, -203, -63, null], "600 K": [-483, -288, -117, null], "900 K": [-537, -340, -158, null]}, "second": {"300 K": [-393, -203, -63, null], "600 K": [-483, -288, -117, null], "900 K": [-537, -340, -158, null]}, "third": {"300 K": [-392, -202, -63, null], "600 K": [-482, -287, -115, null], "900 K": [-535, -338, -155, null]}}, "conductivity_over_relaxation_time_1e18_per_ohm_m_s": {"300 K": [0.061, 0.6, 5.8, null], "600 K": [0.059, 0.59, 5.7, null], "900 K": [0.057, 0.57, 5.5, null]}, "conductivity_over_relaxation_time_by_axis_1e18_per_ohm_m_s": {"best conducting": {"300 K": [0.063, 0.63, 6.0, null], "600 K": [0.062, 0.62, 6.0, null], "900 K": [0.06, 0.6, 5.8, null]}, "second": {"300 K": [0.062, 0.62, 5.9, null], "600 K": [0.06, 0.6, 5.8, null], "900 K": [0.059, 0.58, 5.7, null]}, "third": {"300 K": [0.057, 0.56, 5.4, null], "600 K": [0.055, 0.55, 5.2, null], "900 K": [0.053, 0.53, 5.1, null]}}, "fermi_level_above_the_conduction_band_bottom_eV": {"300 K": [-0.05, 0.02, 0.16, null], "600 K": [-0.16, -0.03, 0.15, null], "900 K": [-0.29, -0.11, 0.13, null]}, "conductivity_mass_in_electron_masses": {"300 K": [0.46, 0.47, 0.49, null], "600 K": [0.48, 0.48, 0.5, null], "900 K": [0.49, 0.49, 0.51, null]}, "seebeck_mass_in_electron_masses": {"300 K": [0.46, 0.46, 0.46, null], "600 K": [0.46, 0.46, 0.47, null], "900 K": [0.46, 0.46, 0.47, null]}, "highest_power_factor_over_relaxation_time_1e10_W_per_m_K2_s": {"300 K": 2.8, "600 K": 7.7, "900 K": 14}, "doping_at_that_power_factor_per_cm3": {"300 K": 3e+19, "600 K": 8e+19, "900 K": 1e+20}, "seebeck_coefficient_at_that_power_factor_microvolt_per_K": {"300 K": -134, "600 K": -133, "900 K": -137}, "gap_of_these_bands_eV": 6.3}, "structure": {"cell": {"a": 5.275, "b": 8.122, "c": 8.126, "beta": 90.91}, "sites": [["Ba", "2a", 0.0131, 0, 0.0881], ["Sr", "2a", 0.0042, 0.6662, 0.4162], ["Mg", "2a", 0.4979, 0.8335, 0.747], ["Si", "2a", 0.4446, 0.4708, 0.6016], ["Si", "2a", 0.4562, 0.1952, 0.8767], ["O", "2a", 0.2397, 0.6911, 0.1273], ["O", "2a", 0.2513, 0.9727, 0.4045], ["O", "2a", 0.2953, 0.4111, 0.4347], ["O", "2a", 0.3109, 0.0274, 0.8189], ["O", "2a", 0.3122, 0.642, 0.6613], ["O", "2a", 0.3357, 0.2551, 0.0503], ["O", "2a", 0.3492, 0.3333, 0.7404]], "relaxed_in": "r²SCAN", "starting_structure": "a calculated one from the Materials Project"}, "ground_state": {"method": "r²SCAN", "program": "dft", "energy_above_hull_meV_per_atom": 1, "magnetic_order": "none"}, "notes_on_the_results": {"notes": ["The bands are r²SCAN's, corrected by a fit to HSE06's own levels at 37 k-points. Near the edges the fit misses a point that is left out of it by about 2 meV, on average.", "The bands have a gap of 6.30 eV, against a gap of 5.24 eV in r²SCAN with spin–orbit coupling.", "Within 0.3 eV of their bottom, the conduction bands have minima at Γ (one valley).", "The sums count the calculated bands' states within 1.2 eV of the band edges, with BoltzTraP2's limit on the Fermi function's argument (fd._FD_XMAX) set to 60. For the second set, our script finds the mean squared velocity at each energy in bins of 0.005 meV, on up to eight randomly shifted k-meshes.", "BoltzTraP2 interpolated the bands from 1,010 k-points that symmetry leaves distinct, and misses further points near the edges by about 1 meV. The crystal's lattice planes lie up to 8.1 Å apart, so each k-point near a band edge was put on a line of 16 across the zone, at right angles to those planes. As a check, the sums were repeated with lines of half as many, and with a Fourier series that is smoother from one line to the next, each time with other random shifts. That changes the given tables of Seebeck coefficients and conductivities by 1% or less, with a coefficient's size taken as at least 86 μV/K and at most 500.", "A null Seebeck coefficient at one doping is where the Fermi level would lie over 0.5 eV beyond the gap, which wasn't calculated."]}, "run_times": {"this_property": ["r²SCAN+SOC single point with band energies, 6 runs (24 atoms, 24 k-points): from 30 s (bands at 38 k-points) to 1.7 min (bands at 42 k-points) on 16 vCPUs, summing to 5.4 min.", "Gaussian-process model of a hybrid's correction to the bands, 3 runs: 2 s each on 4 vCPUs (AMD EPYC), summing to 6 s.", "HSE06+SOC single point with band energies, 3 runs (24 atoms, 12 k-points, light settings): from 2.1 min (bands at 9 k-points) to 3.4 min (bands at 12 k-points) on 32 vCPUs (Intel Xeon), summing to 8.1 min.", "r²SCAN+SOC single point with band energies, 9 runs (24 atoms, 24 k-points): from 2.0 min to 6.5 min (both of those: bands at 95 k-points) on 16 vCPUs (Intel Xeon), summing to 40 min.", "BoltzTraP2, band interpolation and Boltzmann transport, 3 runs (24 atoms, 38 bands): from 47 s (1,010 irreducible k-points) to 76 s (511 irreducible k-points) on 4 vCPUs, summing to 3.3 min.", "BoltzTraP2, band interpolation and search for valleys (24 atoms, 38 bands, 156 irreducible k-points): 3 s on 4 vCPUs (Intel Xeon).", "Together these used 17 vCPU-hours."]}}